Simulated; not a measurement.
{"formula": "C24H38Cu4I6N4O4", "space_group": "P-1", "property": "effective masses", "method": {"name": "r²SCAN+rVV10 without spin–orbit coupling or phonons, as the bare bands' conductivity masses, averaged over each edge's carriers at 300 K", "program": "The DFT code and BoltzTraP2 26.3.1"}, "notes": ["A carrier's mass is the harmonic mean over directions.", "The distance to the next band is the least at one k-point, among the states within 0.1 eV of the edge.", "A density-of-states mass gives the effective density of states at 300 K, and can lie under the conductivity mass where a band isn't parabolic.", "Spin–orbit coupling on its heavy atoms can change the masses markedly.", "Values are capped at 50 mₑ. A heavier mass is only rough, and the interpolation's noise can make it far too light.", "Coordinates of k are in the reciprocal axes of the conventional cell.", "The remaining notes are on the crystal's structure and ground state.", "r²SCAN binds monovalent Cu in halides too weakly against divalent Cu and the metal, by 0.3 to 0.5 eV for each Cu atom in our tests against measurement. So it makes the real CuCl, CuBr and CuI unstable, and halides with less Cu too stable.", "r²SCAN+rVV10 puts Cu's and Ag's filled d levels too high, so such a compound's gap is typically 0.6 to 1.1 eV too narrow, and can close."], "caution": "Some of these results are doubtful; see the notes after them.", "structure": {"cell": {"a": 8.395, "b": 8.788, "c": 12.828, "alpha": 106.84, "beta": 91.91, "gamma": 96.63}, "sites": [["N", "2i", 0.053, 0.1937, 0.2414], ["N", "2i", 0.4223, 0.8301, 0.242], ["H", "2i", -0.0083, 1.0091, 0.703], ["H", "2i", 0.0183, 0.7787, 0.1313], ["H", "2i", 0.0179, 0.5454, 0.189], ["H", "2i", 0.0365, 0.4249, 0.3476], ["H", "2i", 0.047, 0.1478, 0.1575], ["H", "2i", 0.0946, 0.848, 0.6373], ["H", "2i", 0.1299, 0.6594, 0.7495], ["H", "2i", 0.1305, 0.4797, 0.9903], ["H", "2i", 0.1771, 0.2766, 0.8303], ["H", "2i", 0.2051, 0.4752, 0.2035], ["H", "2i", 0.2234, 0.2265, 0.3719], ["H", "2i", 0.266, 0.8983, 0.8152], ["H", "2i", 0.2628, 0.0796, 0.0665], ["H", "2i", 0.2753, 0.3697, 0.0284], ["H", "2i", 0.2848, 0.0604, 0.7583], ["H", "2i", 0.2921, 0.3063, 0.2668], ["H", "2i", 0.3493, 0.9956, 0.377], ["H", "2i", 0.382, 0.83, 0.9805], ["H", "2i", 0.482, 0.6765, 0.0977], ["Cu", "2i", 0.4066, 0.4687, 0.5729], ["Cu", "2i", 0.4763, 0.2875, 0.6715], ["C", "2i", 0.0007, 0.3568, 0.2629], ["C", "2i", 0.0589, 0.9166, 0.7163], ["C", "2i", 0.0756, 0.4379, 0.1839], ["C", "2i", 0.111, 0.2363, 0.892], ["C", "2i", 0.149, 0.3627, 0.0002], ["C", "2i", 0.2025, 0.9902, 0.7965], ["C", "2i", 0.224, 0.2038, 0.2839], ["C", "2i", 0.2942, 0.055, 0.2291], ["C", "2i", 0.3054, 0.0095, 0.1164], ["C", "2i", 0.3542, 0.9625, 0.2888], ["C", "2i", 0.372, 0.8714, 0.0679], ["C", "2i", 0.4286, 0.7852, 0.1328], ["O", "2i", 0.0468, 0.3247, 0.0782], ["O", "2i", 0.158, 0.0875, 0.898], ["I", "2i", 0.1831, 0.2172, 0.5762], ["I", "2i", 0.3266, 0.6763, 0.4859], ["I", "2i", 0.4335, 0.5751, 0.8034]], "relaxed_in": "r²SCAN+rVV10", "starting_structure": "a measured one from the Crystallography Open Database"}, "values": {"electron_mass_mₑ": 38, "electron_masses_by_direction_mₑ": {"at 5° from c": 23, "at 4° from a": 43, "at 5° from the normal to the ac plane": "over 50"}, "electron_density_of_states_mass_mₑ": 13, "effective_density_of_conduction_states_at_300_K_per_cm3": 1.2e+21, "conduction_bottom_at": "zone-boundary point k = (0, 0, 0.5)", "distance_to_the_next_conduction_band_eV": 0.07, "hole_mass_mₑ": 19, "hole_masses_by_direction_mₑ": {"at 20° from b": 7.5, "at 13° from a": 38, "at 2° from the normal to the ab plane": "over 50"}, "hole_density_of_states_mass_mₑ": 9.6, "effective_density_of_valence_states_at_300_K_per_cm3": 7.4e+20, "valence_top_at": "zone-boundary point k = (0, 0, 0.5)", "distance_to_the_next_valence_band_eV": 0.19}, "ground_state": {"method": "r²SCAN+rVV10", "program": "dft", "energy_above_hull_meV_per_atom": 188, "magnetic_order": "none"}, "notes_on_the_results": {"notes": ["Electrons, whose edge lies at the zone-boundary point k = (0, 0, 0.5): 22.8 mₑ at 5° from c, 43.1 at 4° from a and 90 at 5° from the normal to the ac plane, with a harmonic mean of 38.3. Their density-of-states mass, with all bands and valleys, is 13.5 mₑ. At the edge's own wavevector, the next band lies 0.12 eV higher. Among the states within 0.1 eV of the edge, that vertical distance falls to about 0.07 eV.", "Holes, whose edge lies at the zone-boundary point k = (0, 0, 0.5): 7.52 mₑ at 20° from b, 37.7 at 13° from a and 400 at 2° from the normal to the ab plane, with a harmonic mean of 18.5. Their density-of-states mass, with all bands and valleys, is 9.56 mₑ. At the edge's own wavevector, the next band lies 0.27 eV lower. Among the states within 0.1 eV of the edge, that vertical distance falls to about 0.19 eV."], "on_the_method": {"known_error": "We have no test on bands as narrow as its electrons' and holes', whose masses depend strongly on the functional, and whose real carriers often hop as small polarons."}}, "run_times": {"this_property": ["r²SCAN+rVV10 single point with band energies, 5 runs (80 atoms, 12 k-points): from 12 s (bands at 1 k-point) to 2.2 min (bands at 320 k-points) on 16 vCPUs (AMD EPYC), summing to 6.2 min.", "BoltzTraP2, band interpolation and Boltzmann transport (80 atoms, 6 bands, 191 irreducible k-points): 2 s on 4 vCPUs (AMD EPYC).", "Together these used 1.7 vCPU-hours."]}}